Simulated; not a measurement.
{"formula": "Ba4Th3PuN8", "space_group": "R-3m", "property": "band gap", "method": {"name": "HSE06, without phonons or spin–orbit coupling", "program": "dft", "known_error": "We have no test on such magnets, and in our tests on four magnetic dioxides of actinides HSE06 missed the measured gap by 0.3 eV on average."}, "notes": ["Whether the gap is direct is left open, since the calculated cell is nearly 4 copies of a smaller one, whose bands it folds together.", "HSE06 with spin–orbit coupling isn't set up here for magnets.", "Spin–orbit coupling, which is left out, splits a partly filled f shell, and may change this gap markedly.", "The remaining notes are on the crystal's structure and ground state.", "A partly filled 5f shell has several states in r²SCAN, and a calculation can end in one that is up to 0.1 eV per atom above the lowest, with another gap and another ranking of the magnetic orders. In our tests, r²SCAN's volumes for metals with moments on plutonium ran from 6% too small to 10% too large.", "The ground state's moments on plutonium are the spins alone, without the orbital moments that spin–orbit coupling brings. The real moments on plutonium, and their order, may be quite different, and in many such metals they vanish.", "DFT can miss strong correlation in the 5f bands of plutonium, so the real states at the Fermi level may be quite different.", "r²SCAN can give a metal moments that are too large, or that the real one lacks, and can choose the wrong order."], "caution": "The crystal's structure or ground state is in some doubt; see the notes after the results.", "structure": {"cell": {"a": 7.488, "c": 19.243}, "sites": [["Ba", "3a", 0, 0, 0], ["Ba", "9e", 0.5, 0, 0], ["Th", "9d", 0.5, 0, 0.5], ["Pu", "3b", 0, 0, 0.5], ["N", "6c", 0, 0, 0.231], ["N", "18h", 0.1631, 0.8369, 0.5642]], "relaxed_in": "r²SCAN", "starting_structure": "a calculated one from the Alexandria database"}, "values": {"band_gap_eV": 0.55, "gap_type": null, "least_direct_gap_eV": null, "band_gap_with_spin_orbit_eV": null}, "ground_state": {"method": "r²SCAN", "program": "dft", "energy_above_hull_meV_per_atom": 47, "band_gap_eV": 0.0, "band_gap_with_spin_orbit_eV": 0.0, "magnetic_order": "ferromagnetic", "kind_of_order_is_decided_in_this_method": false}, "notes_on_the_results": {"notes": ["The structure was relaxed as a metal's, since r²SCAN leaves it no gap.", "The remaining notes are on the crystal's structure and ground state.", "The magnetic order is undecided, since the lowest states are too close to rank with confidence.", "The ground state's bands, in r²SCAN, touch or overlap only slightly, and that functional can close a real gap."]}, "run_times": {"this_property": ["HSE06 single point with band energies, 2 runs (16 atoms, 4×4×4 k-mesh, spin-polarised): 8.3 min (bands at 3 k-points) and 9.7 min (bands at 2 k-points) on 16 vCPUs (Intel Xeon).", "HSE06 single point with band energies (16 atoms, 4×4×4 k-mesh, bands at 2 k-points, spin-polarised): 3.4 min on 32 vCPUs (Intel Xeon).", "PBEsol+U single point, 2 runs (16 atoms, 2×2×2 k-mesh, spin-polarised): 10 to 20 s each on 4 vCPUs (Intel Xeon).", "PBEsol+U search for the lowest filling of the orbitals (16 atoms, 2×2×2 k-mesh, spin-polarised, light settings): 70 s on 4 vCPUs (Intel Xeon).", "Together these used 6.8 vCPU-hours."]}}